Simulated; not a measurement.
{"formula": "CoAs3", "space_group": "Im-3", "property": "point defect", "of": {"defect": "N on As's site"}, "method": {"name": "HSE06 supercell at one k-point, with the atoms held where r²SCAN left them after a search in PBEsol, and corrected for its size", "program": "VASP 6.6.1, with our DFT code for the band gap and the permittivities, and pydefect 0.10.1 for the correction"}, "notes": ["Charges from +2 to −2 were calculated, in a supercell of 64 atoms whose images lie 11.6 Å apart. There, at one mean-value k-point, away from Γ, VASP relaxed 16 defect structures with PBEsol, and then, with r²SCAN, the best at each charge that the defect held. A relaxation stops, often at its first step in the second functional, once it is predicted to gain under 4 meV more in the first or 8 meV in the second, and that gain is counted. One that runs out of steps may have up to 50 meV left. The size correction (after Kumagai and Oba) uses a static permittivity of 24, from our DFT code's perturbation theory with r²SCAN. That functional gives this crystal a direct gap of only 0.18 eV, so the permittivity is a rough one, from a coarse k-mesh that avoids the points of high symmetry.", "VASP then ran HSE06 on one of the defect's structures and on the perfect cell, with the atoms held. Those are the states that were stable in r²SCAN or might become so, and the hybrid hasn't tested any other charge. The valence-band top is the perfect cell's highest level, moved by r²SCAN's step from its k-point to the true top, and the gap of 0.6 eV is HSE06's by our DFT code.", "An electron that might trap itself beside it wasn't sought. Only the nearest neighbours are listed, so longer bonds may be left out.", "HSE06 may make the gap of a non-magnetic compound of Co far too wide, as it does pyrite's by over 1 eV, so levels may lie nearer one edge or both than is given."], "caution": "The crystal's structure or ground state is in some doubt; see the notes after the results.", "structure": {"cell": {"a": 8.2}, "sites": [["Co", "8c", 0.25, 0.25, 0.25], ["As", "24g", 0, 0.1507, 0.3417]], "relaxed_in": "r²SCAN", "starting_structure": "a measured one from the Crystallography Open Database"}, "values": {"host_band_gap_eV": 0.61, "stable_charges": [0], "transition_levels": []}, "ground_state": {"method": "r²SCAN", "program": "our DFT code", "energy_above_hull_meV_per_atom": 0, "magnetic_order": "none"}, "notes_on_the_results": {"notes": ["The defect is neutral at every Fermi level, with no level found in the gap. No positive state was found to be stable in the gap. No negative state was found to be stable in the gap.", "Counting from the valence-band top, the study from r²SCAN's energies, in the same gap, has no level in the gap.", "At a charge of 0, it has 2 As at 2.05 to 2.25 Å and 2 Co at 2.28 Å, where As had 2 Co at 2.33 Å and 2 As at 2.47 to 2.60 Å.", "The remaining notes are on the crystal's structure and ground state.", "In r²SCAN, a gap as narrow as this crystal's is often half the real one, or less."], "on_the_method": {"known_error": "This sort of defect wasn't checked systematically, but donors' levels deeper than 0.1 eV were 0.3 eV from measured ones on average, and anion vacancies' 0.5 eV."}}, "run_times": {"this_property": ["Our DFT code, r²SCAN single point (16 atoms, 32 k-points): 14 s on 4 vCPUs (Intel Xeon Platinum 8175M).", "Our DFT code, HSE06 single point with band energies, 2 runs (16 atoms, 4×4×4 k-mesh): 55 s (bands at 2 k-points) and 2.3 min (bands at 1 k-point) on 16 vCPUs.", "Our DFT code, r²SCAN single point with band energies (16 atoms, 4×4×4 k-mesh, bands at 4 k-points): 8 s on 4 vCPUs (Intel Xeon 6975P-C).", "Our DFT code, r²SCAN DFPT permittivity and Born charges with their ground state (16 atoms, 3×3×3 k-mesh): 26 min on 4 vCPUs (Intel Xeon 6975P-C).", "Our DFT code, r²SCAN DFPT Γ-point phonons with their ground state (16 atoms, 3×3×3 k-mesh): 93 min on 4 vCPUs (Intel Xeon Platinum 8124M).", "pydefect, finite-size charge corrections, 15 runs: 2 to 4 s each on 4 vCPUs, summing to 38 s.", "Its runs, timed or not, include those on the perfect crystal, and the semilocal search for the defect's structures."]}}